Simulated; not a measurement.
{"material": "amorphous SiO₂/largely crystalline HfO₂ with an oxide layer of Sr, at 3.6×10¹⁴ cations/cm²", "family": "thinner and thicker dipole layers between amorphous silica and largely crystalline hafnia", "design": {"dopant": "Sr", "codopant": null, "share": 50, "cations": 4}, "added_cations_1e14_per_cm2": {"Sr": 3.63}, "method": "Learned potentials made this structure. NEP89 quenched the two films, and PET-MAD relaxed them, and then, with every mass set to 25 u, melted the middle of the stack at 5000 K, held it at 3200 K for 4.5 ps, cooled it to 1400 K in 9 ps and then to 100 K, and relaxed it. r²SCAN at 500 eV (PAW, Γ point, dipole correction) then relaxed it for up to 12 steps, towards 0.12 eV/Å. Atoms tagged 0 stayed where the potentials put them, and those tagged 2 moved as one body. The undoped stacks' and crystalline oxides' values were calculated beforehand in the DFT code, with the same PAW files. A threshold shift is the vacuum step of a blank, which is the same stack with a layer of HfO₂, less this stack's. The blank's layer has as many cations as this one. What HSE06 adds to the blank is taken from a blank with eight. No cell was tested for whether bonds still join the silica to the hafnia.", "check_against_measurements": "At this dose the method failed its check. With La, Al and Y, mean shifts from the blank were 0.165 V off, where predicting no shift gives 0.166, though the three came out in the measured order. From the stack with no layer, which wasn't the check's zero, they were 0.05 V off. The measured values were interpolated or scaled from other doses, and the other elements and quantities are unchecked at this one. Measured with Sr alone, in other stacks: the most negative of five caps of unknown dose (Kirsch et al., Applied Physics Letters, 2008), whose shifts were 0.25 to 0.6 V in size (Sivasubramani et al., VLSI Symposium 2007).", "limits": "There is no silicon channel, gate metal or fixed charge, and the layer was put at the interface by hand. The potentials have no explicit long-range electrostatics. PET-MAD's energies favour large dipoles more than r²SCAN's do, so it probably exaggerates differences between layers. The slab's free faces can set its gap. The melt's height is fixed by an assumed volume for each oxide, which the added thickness mostly repeats.", "note": "This is one small glass. Its step scatters from glass to glass by 0.6 to 1.2 V, depending on the layer, so only the mean of many is a prediction. A state's shares are as the DFT code divides it among the atoms, and another division would give other shares.", "zero_of_the_shifts": "The blank only adds HfO₂ to HfO₂, which should shift nothing, yet its vacuum step lies 0.21 ± 0.05 V from that of the stack with no layer, for an unknown cause. So the zero of these shifts is unsure by about that much, and those from the blank were mostly more negative than the measured ones.", "threshold_shift_of_all_cells_V": {"mean": -0.639, "standard_error": 0.076, "cells": 128, "mean_from_the_stack_with_no_layer": -0.425}, "r2SCAN": {"vacuum_step_hafnia_less_silica_eV": 0.036, "slab_gap_eV": 3.4, "highest_filled_state_shares": {"Si": 0.0, "O": 0.96, "Hf": 0.04, "Sr": 0.0}, "lowest_empty_state_shares": {"Si": 0.13, "O": 0.54, "Hf": 0.02, "Sr": 0.3}, "threshold_shift_V": -1.268, "largest_force_left_eV_per_angstrom": 0.094, "dopants": {"Sr": {"effective_coordination_number": 4.32, "oxygen_bond_angstrom": 2.426, "share_of_its_oxygens_on_Si": 0.6, "share_of_its_oxygens_on_Hf": 0.53}}, "Si_O_Si_bridges": 44, "oxygens_on_one_Si": 8, "O_O_bonds": 0}, "structure_from_the_learned_potentials": {"cell_angstrom": [10.5, 10.5, 28.0], "elements": "Si Si O O Si O Si O Si Si O O O O O O Si O O Si O O Si O O O O O Si O O O O Si O O Si Si O O Si O Si Si O O Si Si O O O O O O Si O O O O O O O Si O O Si O Si Si O O Si O O O Hf Hf O Hf Hf O Hf Hf O O O O O O Hf O O O O O O O O O Hf Hf O O O Hf Hf O O O Hf O O O O Hf O Hf O O Hf Hf O Hf Hf Hf Hf O O O O O Hf O Hf O O O O O Hf O O O Hf Sr O Sr O Sr Sr O O", "tags": "10101111000111100010000110110000000110011110001110101001110001100001000111221222111212212211122122212112111212222121112212112121112222112121112211111111", "positions_angstrom": [[10.348, 3.733, 11.914], [3.743, 7.962, 6.309], [0.059, 7.084, 13.058], [6.683, 7.696, 8.204], [9.576, 6.704, 11.912], [1.335, 7.933, 9.611], [5.656, 9.132, 13.952], [2.71, 5.622, 9.384], [7.82, 4.75, 7.362], [2.595, 2.684, 7.638], [5.491, 1.182, 6.475], [1.21, 4.157, 12.668], [3.7, 3.8, 13.054], [4.122, 9.303, 14.509], [6.577, 9.793, 10.156], [7.615, 5.301, 8.88], [2.109, 6.927, 8.618], [10.08, 1.79, 8.475], [6.14, 6.78, 10.616], [6.416, 6.373, 9.088], [4.412, 10.348, 8.437], [3.906, 3.559, 7.958], [4.159, 0.345, 6.901], [1.594, 10.213, 14.305], [5.646, 7.725, 13.075], [9.396, 4.462, 7.199], [6.021, 10.412, 12.931], [4.511, 0.753, 10.869], [6.806, 7.455, 6.592], [1.114, 6.364, 7.486], [6.284, 1.548, 8.972], [2.072, 2.208, 9.075], [2.573, 7.153, 5.457], [4.028, 4.717, 9.079], [5.128, 5.672, 8.426], [5.918, 5.1, 12.57], [10.403, 8.677, 9.588], [6.64, 1.864, 7.406], [7.368, 5.939, 6.337], [0.203, 2.425, 10.892], [2.312, 4.133, 13.853], [9.817, 5.174, 11.266], [3.095, 0.158, 14.631], [9.496, 8.738, 6.664], [3.752, 9.564, 6.009], [1.523, 3.654, 6.965], [4.945, 1.052, 12.394], [0.654, 1.531, 9.625], [4.534, 4.105, 10.505], [0.493, 5.216, 5.269], [8.017, 6.662, 12.475], [6.892, 3.44, 7.129], [9.298, 3.019, 12.892], [9.544, 8.254, 8.225], [1.056, 6.641, 5.894], [9.51, 8.051, 10.817], [0.222, 10.34, 9.925], [1.849, 2.999, 14.913], [3.296, 7.754, 7.873], [2.926, 1.389, 6.748], [8.011, 1.134, 7.009], [3.229, 0.888, 16.063], [4.928, 3.904, 12.054], [10.473, 7.84, 5.712], [5.292, 7.533, 5.976], [9.605, 1.288, 6.981], [10.063, 10.273, 6.599], [5.459, 0.266, 9.61], [0.107, 3.94, 6.261], [7.954, 8.522, 6.122], [10.096, 2.412, 5.872], [6.438, 6.615, 12.186], [3.373, 2.266, 18.382], [8.183, 7.634, 17.377], [1.952, 3.976, 20.914], [8.672, 0.474, 22.296], [7.198, 1.966, 17.245], [4.671, 7.48, 20.72], [3.425, 0.477, 22.305], [6.086, 2.226, 21.195], [5.765, 0.466, 17.074], [7.198, 5.702, 17.401], [1.965, 2.298, 16.931], [9.923, 3.979, 20.71], [0.685, 2.254, 19.069], [9.922, 0.478, 20.714], [4.721, 2.23, 22.672], [5.882, 5.664, 19.026], [4.671, 0.48, 20.718], [0.839, 5.727, 21.196], [0.479, 1.006, 16.826], [8.617, 5.676, 18.93], [8.673, 2.302, 18.581], [9.92, 7.478, 20.71], [1.952, 7.479, 20.915], [0.886, 4.032, 17.163], [9.97, 2.229, 22.67], [7.53, 9.228, 22.719], [7.529, 5.722, 22.724], [6.848, 9.148, 17.114], [6.086, 9.227, 21.198], [3.305, 5.803, 18.968], [6.174, 3.761, 17.249], [2.279, 2.227, 22.731], [9.826, 7.377, 18.554], [9.992, 0.606, 18.557], [3.11, 7.209, 16.712], [2.28, 9.227, 22.73], [0.168, 9.22, 19.005], [3.424, 7.477, 22.307], [7.201, 0.476, 20.904], [4.671, 3.984, 20.72], [1.951, 0.477, 20.917], [8.648, 4.417, 16.762], [0.839, 2.226, 21.199], [5.799, 2.16, 19.128], [4.381, 6.038, 15.662], [6.767, 9.114, 15.081], [9.971, 9.223, 22.67], [8.675, 7.473, 22.296], [9.769, 4.017, 18.496], [7.528, 2.224, 22.719], [4.443, 0.49, 18.594], [4.277, 7.623, 18.628], [0.838, 9.226, 21.198], [1.9, 5.735, 17.531], [7.202, 3.977, 20.905], [3.706, 1.08, 13.397], [8.307, 10.452, 17.607], [3.318, 9.354, 18.584], [7.198, 7.475, 20.912], [3.424, 3.976, 22.306], [9.97, 5.724, 22.667], [8.674, 3.974, 22.295], [0.614, 5.745, 19.116], [5.553, 7.393, 17.049], [4.721, 5.728, 22.682], [5.873, 9.17, 19.01], [2.278, 5.727, 22.726], [4.676, 3.96, 18.601], [0.457, 7.053, 16.946], [7.932, 1.903, 15.457], [4.723, 9.229, 22.676], [6.084, 5.724, 21.203], [8.218, 0.07, 11.378], [2.689, 5.613, 14.485], [1.333, 7.853, 14.818], [3.668, 4.55, 16.776], [10.211, 1.421, 14.627], [7.672, 4.005, 14.41], [5.753, 2.498, 12.334], [6.289, 5.656, 15.422]]}, "structure_after_r2SCAN": {"cell_angstrom": [10.5, 10.5, 28.0], "elements": "Si Si O O Si O Si O Si Si O O O O O O Si O O Si O O Si O O O O O Si O O O O Si O O Si Si O O Si O Si Si O O Si Si O O O O O O Si O O O O O O O Si O O Si O Si Si O O Si O O O Hf Hf O Hf Hf O Hf Hf O O O O O O Hf O O O O O O O O O Hf Hf O O O Hf Hf O O O Hf O O O O Hf O Hf O O Hf Hf O Hf Hf Hf Hf O O O O O Hf O Hf O O O O O Hf O O O Hf Sr O Sr O Sr Sr O O", "tags": "10101111000111100010000110110000000110011110001110101001110001100001000111221222111212212211122122212112111212222121112212112121112222112121112211111111", "positions_angstrom": [[10.491, 3.802, 11.909], [3.743, 7.962, 6.309], [0.038, 7.2, 13.054], [6.683, 7.696, 8.204], [9.641, 6.734, 11.878], [1.37, 7.962, 9.589], [5.598, 9.017, 13.916], [2.71, 5.623, 9.38], [7.82, 4.75, 7.362], [2.595, 2.684, 7.638], [5.491, 1.182, 6.475], [1.436, 4.189, 12.526], [3.903, 3.928, 13.154], [4.08, 9.219, 14.452], [6.576, 9.752, 10.136], [7.615, 5.301, 8.88], [2.109, 6.927, 8.618], [10.08, 1.79, 8.475], [6.113, 6.795, 10.602], [6.416, 6.373, 9.088], [4.412, 10.348, 8.437], [3.906, 3.559, 7.958], [4.159, 0.345, 6.901], [1.62, 10.204, 14.162], [5.578, 7.578, 13.064], [9.396, 4.462, 7.199], [5.943, 10.275, 12.878], [4.497, 0.713, 10.84], [6.806, 7.455, 6.592], [1.114, 6.364, 7.486], [6.284, 1.548, 8.972], [2.072, 2.208, 9.075], [2.573, 7.153, 5.457], [4.028, 4.717, 9.079], [5.128, 5.672, 8.426], [6.159, 4.981, 12.43], [10.454, 8.728, 9.549], [6.64, 1.864, 7.406], [7.368, 5.939, 6.337], [0.241, 2.487, 10.881], [2.407, 4.118, 13.83], [9.915, 5.233, 11.25], [3.103, 0.117, 14.567], [9.496, 8.738, 6.664], [3.752, 9.564, 6.009], [1.523, 3.654, 6.965], [4.954, 0.993, 12.354], [0.645, 1.549, 9.637], [4.523, 4.096, 10.51], [0.493, 5.216, 5.269], [8.038, 6.872, 12.353], [6.892, 3.44, 7.129], [9.496, 3.211, 12.989], [9.544, 8.254, 8.225], [1.056, 6.641, 5.894], [9.589, 8.031, 10.753], [0.297, 10.352, 9.891], [1.947, 2.92, 14.809], [3.296, 7.754, 7.873], [2.926, 1.389, 6.748], [8.011, 1.134, 7.009], [3.26, 0.749, 16.037], [5.025, 3.86, 12.026], [10.473, 7.84, 5.712], [5.292, 7.533, 5.976], [9.605, 1.288, 6.981], [10.063, 10.273, 6.599], [5.484, 0.256, 9.602], [0.107, 3.94, 6.261], [7.954, 8.522, 6.122], [10.096, 2.412, 5.872], [6.47, 6.556, 12.152], [3.498, 2.193, 18.253], [8.298, 7.544, 17.231], [2.084, 3.865, 20.751], [8.804, 0.364, 22.133], [7.298, 1.808, 17.142], [4.802, 7.37, 20.558], [3.557, 0.366, 22.142], [6.218, 2.116, 21.032], [5.838, 0.333, 16.9], [7.333, 5.617, 17.253], [1.996, 2.173, 16.898], [10.054, 3.869, 20.547], [0.84, 2.118, 18.872], [10.053, 0.367, 20.551], [4.853, 2.12, 22.509], [6.006, 5.561, 18.856], [4.803, 0.37, 20.555], [0.97, 5.616, 21.033], [0.518, 0.879, 16.666], [8.724, 5.576, 18.789], [8.803, 2.212, 18.43], [10.052, 7.368, 20.548], [2.083, 7.368, 20.753], [1.004, 3.942, 17.013], [10.101, 2.119, 22.507], [7.661, 9.117, 22.557], [7.66, 5.612, 22.562], [6.934, 9.029, 16.995], [6.218, 9.116, 21.035], [3.413, 5.69, 18.82], [6.336, 3.646, 17.078], [2.41, 2.117, 22.568], [9.946, 7.276, 18.405], [10.077, 0.483, 18.408], [3.227, 7.162, 16.613], [2.411, 9.117, 22.567], [0.281, 9.112, 18.839], [3.555, 7.367, 22.144], [7.332, 0.366, 20.741], [4.803, 3.874, 20.557], [2.083, 0.367, 20.754], [8.797, 4.347, 16.603], [0.97, 2.116, 21.036], [5.931, 2.035, 18.95], [4.51, 6.008, 15.528], [6.804, 8.979, 14.933], [10.102, 9.113, 22.507], [8.807, 7.363, 22.134], [9.878, 3.939, 18.336], [7.66, 2.114, 22.556], [4.531, 0.393, 18.438], [4.368, 7.524, 18.498], [0.969, 9.116, 21.036], [2.029, 5.642, 17.357], [7.333, 3.867, 20.742], [3.754, 1.077, 13.392], [8.366, 10.342, 17.526], [3.419, 9.259, 18.49], [7.33, 7.364, 20.749], [3.555, 3.866, 22.144], [10.102, 5.614, 22.504], [8.806, 3.864, 22.132], [0.733, 5.642, 18.946], [5.656, 7.286, 16.905], [4.852, 5.617, 22.519], [5.979, 9.054, 18.849], [2.41, 5.617, 22.564], [4.823, 3.861, 18.433], [0.566, 6.95, 16.805], [8.02, 1.718, 15.337], [4.854, 9.119, 22.513], [6.216, 5.614, 21.04], [8.068, -0.787, 11.763], [2.642, 5.588, 14.527], [1.445, 7.852, 14.776], [3.868, 4.512, 16.626], [10.32, 1.426, 14.47], [7.678, 3.829, 14.382], [5.778, 2.42, 12.286], [6.412, 5.609, 15.265]]}, "run_times": ["melt and quench of 2 cells with the learned potential PET-MAD, 64 runs (152 atoms): 2,214 to 6,472 s each on 4 vCPUs (AMD EPYC, Intel Xeon).", "r²SCAN relaxation, 128 runs (152 atoms): 79 to 532 s each on 16 vCPUs (AMD EPYC, Intel Xeon).", "HSE06 single point, 4 runs (152 atoms): 392 to 471 s each on 16 vCPUs (AMD EPYC)."]}